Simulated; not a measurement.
{"formula": "MgCrRh14", "space_group": "P4/mmm", "property": "altermagnetism and spin splitting", "method": {"name": "r²SCAN", "program": "dft", "known_error": "Its classing of a given order agreed with a second analysis for all 137 antiferromagnets in our tests, so it is as sure as the calculated order and structure."}, "notes": ["The remaining notes are on the crystal's structure and ground state.", "r²SCAN puts the magnetic metals Cr, Fe and Co too low in energy beside many of their compounds, so one that has been made can seem unstable, most of all where that element is among its competing phases.", "r²SCAN can give a metal moments that are too large, or that the real one lacks, and can choose the wrong order."], "values": {"is_altermagnet": false, "largest_spin_moment_within_a_sphere_μB": 2.76}, "structure": {"cell": {"a": 5.376, "c": 7.639}, "sites": [["Mg", "1a", 0, 0, 0], ["Cr", "1c", 0.5, 0.5, 0], ["Rh", "1b", 0, 0, 0.5], ["Rh", "1d", 0.5, 0.5, 0.5], ["Rh", "2e", 0, 0.5, 0.5], ["Rh", "2f", 0, 0.5, 0], ["Rh", "8r", 0.2523, 0.2523, 0.2526]], "relaxed_in": "r²SCAN", "starting_structure": "a calculated one from the Alexandria database"}, "ground_state": {"method": "r²SCAN", "program": "dft", "energy_above_hull_meV_per_atom": 25, "magnetic_order": "antiferromagnetic"}, "notes_on_the_results": {"notes": ["In the calculated order, spins are parallel out to 7.60 Å, and opposed in all of the Cr–Cr pairs at 7.64 Å and in all at 9.34 Å. The real crystal's pattern can be another.", "It isn't an altermagnet, since a translation takes one spin's atoms to the other's, which makes the two spins' bands the same at every k-point. None of the orders that were searched is one."]}}